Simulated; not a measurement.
{"formula": "NaMg(SO4)F·2H2O", "space_group": "P2_1/m", "property": "dielectric response", "method": {"name": "r²SCAN perturbation theory, at 0 K", "program": "dft"}, "notes": ["Harmonic stretches of bonds to H lie several per cent above the real ones.", "Any group that turns in the real crystal, and would add to the static permittivity, is held here in one orientation.", "The indices and the reflectance, at normal incidence, hold well below the gap and above the vibrations, and the polarisability is by Clausius and Mossotti's relation. A single permittivity is a mean over directions, and the single index and the reflectance follow from the mean electronic permittivity. The principal indices are listed lowest first, and the birefringence is their spread.", "Tensors have x along a and y in the plane of a and b, and a Born tensor is that of the atom at its site's listed position, with a row for each direction of the field. An element's sites are numbered in the structure's order.", "The listed frequencies are harmonic, at Γ and transverse, with each degenerate set given once. Stability away from Γ wasn't calculated.", "The remaining notes are on the crystal's structure and ground state.", "The gap in r²SCAN is typically 20 to 30% too narrow, by our tests."], "values": {"static_permittivity": 5.93, "electronic_permittivity": 2.23, "ionic_permittivity": 3.69, "refractive_index": 1.49, "principal_refractive_indices": [1.484, 1.493, 1.505], "birefringence": 0.021, "reflectance_below_the_gap": 0.039, "electronic_polarisability_Å3_per_formula_unit": 9.38, "static_permittivity_tensor": [[5.63, 0, 0.62], [0, 6.84, 0], [0.62, 0, 5.31]], "electronic_permittivity_tensor": [[2.24, 0, -0.03], [0, 2.23, 0], [-0.03, 0, 2.22]], "born_charges_e": [{"site": "Na", "mean": 1.15, "tensor": [[1.09, 0, 0.07], [0, 1.17, 0], [0.04, 0, 1.17]]}, {"site": "Mg", "mean": 2.08, "tensor": [[1.96, -0.13, -0.08], [-0.27, 2.03, 0.28], [-0.18, 0.12, 2.23]]}, {"site": "H1", "mean": 0.57, "tensor": [[0.47, -0.12, -0.2], [-0.09, 0.58, 0.31], [-0.16, 0.32, 0.66]]}, {"site": "H2", "mean": 0.6, "tensor": [[0.74, 0.38, 0.17], [0.3, 0.74, 0.12], [0.12, 0.06, 0.32]]}, {"site": "S", "mean": 3.34, "tensor": [[3.65, 0, -0.32], [0, 3.16, 0], [-0.25, 0, 3.21]]}, {"site": "O1", "mean": -1.27, "tensor": [[-1.52, 0, -0.53], [0, -0.9, 0], [-0.48, 0, -1.4]]}, {"site": "O2", "mean": -1.64, "tensor": [[-2.26, 0, 0.58], [0, -1.28, 0], [0.56, 0, -1.39]]}, {"site": "O3", "mean": -1.41, "tensor": [[-1.12, -0.17, 0.22], [-0.14, -1.7, 0.64], [0.2, 0.56, -1.41]]}, {"site": "O4", "mean": -1.05, "tensor": [[-1.08, 0.21, -0.07], [0.14, -1.08, -0.1], [-0.04, -0.16, -1.0]]}, {"site": "F", "mean": -1.07, "tensor": [[-0.96, 0, 0.04], [0, -1.27, 0], [0.07, 0, -0.98]]}], "infrared_active_frequencies_cm-1": [89, 105, 130, 146, 166, 168, 184, 187, 204, 230, 233, 236, 253, 288, 303, 307, 336, 427, 432, 456, 461, 479, 518, 533, 600, 610, 624, 690, 711, 792, 801, 870, 969, 1042, 1095, 1218, 1615, 1659, 3424, 3461, 3528, 3603], "permittivity_that_each_adds": [0.09, 0.7, 0.26, 0.16, 0.18, 0.02, 0.02, 0.13, 0.11, 0.25, 0.0, 0.11, 0.07, 0.1, 0.03, 0.12, 0.36, 0.03, 0.06, 0.0, 0.03, 0.04, 0.12, 0.11, 0.07, 0.06, 0.0, 0.02, 0.04, 0.13, 0.0, 0.01, 0.02, 0.09, 0.07, 0.04, 0.0, 0.01, 0.01, 0.01, 0.01, 0.01], "other_optical_frequencies_cm-1": [67, 96, 120, 125, 136, 149, 152, 192, 206, 208, 220, 250, 253, 280, 295, 334, 355, 441, 456, 463, 516, 595, 610, 643, 683, 686, 734, 742, 793, 973, 1059, 1128, 1209, 1696, 1733, 3429, 3459, 3527, 3557], "highest_polar_longitudinal_frequency_cm-1": 3639}, "measured": ["Measured: refractive index 1.5 (uklonskovite, at 589 nm, greatest principal value).", "Measured: refractive index 1.476 (uklonskovite, at 589 nm, least principal value)."], "structure": {"cell": {"a": 5.687, "b": 7.201, "c": 7.171, "beta": 113.2}, "sites": [["Na", "2e", 0.37, 0.25, 0.8051], ["Mg", "2a", 0, 0, 0], ["H", "4f", 0.3006, 0.5942, 0.3748], ["H", "4f", 0.4277, 0.0708, 0.3071], ["S", "2e", 0.8518, 0.25, 0.3072], ["O", "2e", 0.1123, 0.25, 0.4599], ["O", "2e", 0.6636, 0.25, 0.4077], ["O", "4f", 0.2019, 0.5825, 0.8245], ["O", "4f", 0.33, 0.5441, 0.2595], ["F", "2e", 0.118, 0.25, 0.9823]], "relaxed_in": "r²SCAN", "starting_structure": "a measured one from the Crystallography Open Database"}, "ground_state": {"method": "r²SCAN", "program": "dft", "energy_above_hull_meV_per_atom": 0, "magnetic_order": "none"}, "notes_on_the_results": {"notes": ["Of the 3.69 that the ions add to the mean permittivity, 0.70 comes from the vibration at 105 cm⁻¹ (kinetic energy 43% Na and 41% O) and 0.36 from that at 336 cm⁻¹ (77% Mg and 12% O). The polar vibrations' mean frequency, weighted by what each adds and taken over inverse squares, is 176 cm⁻¹. That leaves out those under 105 cm⁻¹, which together add only 0.09.", "The lowest optical vibration's kinetic energy is 72% O and 26% Na, and the highest one's 93% H.", "The structure's symmetry forbids piezoelectricity."], "on_the_method": {"known_error": "In our tests against measurements, in r²SCAN, electronic permittivities of main-group and closed-shell compounds were typically 4% too high (65 crystals), and static ones under 20 were 4% off (85, mostly measured at room temperature), but no tested crystal was molecular or hydrogen-bonded."}}, "run_times": {"this_property": ["r²SCAN DFPT Γ-point phonons, permittivity and Born charges with their ground state (28 atoms, 40 k-points, further k-points of its own for the field's response): 49 s on 16 vCPUs (AMD EPYC)."]}}